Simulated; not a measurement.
{"formula": "HfTiCN", "space_group": "R3m", "property": "orbital make-up of the electronic states", "method": {"name": "r²SCAN, with Löwdin's projections of the states", "program": "our DFT code", "known_error": "In our tests on 61 crystals, our DFT code and VASP agreed within 0.05 eV on a centre and 1 point on a share nine times in ten, but another choice of orbitals often changes a share by 10 to 60% of itself, and typically moves a centre by 0.1 eV, or by 0.3 for an early metal's d and 0.7 for a metal's p."}, "notes": ["Our DFT code projects the states on free atoms' orbitals, made orthogonal by Löwdin's method, and our own script averages over energy, so counts and shares are approximate.", "A shell's centre is the mean energy of the middle 80% of its filled states, over all its element's atoms, and its marks are the means around their 10% and 90% points. Its count includes its share of the bonds, so a formally empty shell has one too.", "What a shell has below the lowest energy that is counted, as in the 2s bands of N, O and F, is left out, so its count can be short.", "Energies are from the Fermi level, and states are counted down to −12 eV. A shell may have gaps between its marks, so its centre is a mean and needn't be a level. Weight in a distant band can pull a mark far out, and the centre too.", "Densities of states are of both spins, and are converged to about 5%, except beside narrow peaks and in dips. Those at the Fermi level are averaged over about 0.1 eV, so beside a steep edge they take in its tail.", "The rest of the states lies in shells that aren't named, such as most elements' outer s, or in no orbital, as between the atoms. Most metals' empty p shells aren't projected on, so their neighbours' counts and shares take in part of that weight.", "These states are calculated without spin–orbit coupling, which would split Hf 5d."], "structure": {"cell": {"a": 3.146, "c": 15.363}, "sites": [["Hf", "3a", 0, 0, 0], ["Ti", "3a", 0, 0, 0.4978], ["C", "3a", 0, 0, 0.7535], ["N", "3a", 0, 0, 0.2466]], "relaxed_in": "r²SCAN", "starting_structure": "a calculated one from the Materials Project"}, "values": {"filled_shells": {"Hf 5d": {"electrons_per_atom": 2.5, "centre_eV": -4.5, "lower_mark_eV": -8.8, "upper_mark_eV": -1.7}, "Ti 3d": {"electrons_per_atom": 2.5, "centre_eV": -3.68, "lower_mark_eV": -7.1, "upper_mark_eV": -0.6}, "C 2p": {"electrons_per_atom": 3.4, "centre_eV": -3.7, "lower_mark_eV": -5.8, "upper_mark_eV": -2.2}, "N 2p": {"electrons_per_atom": 4.2, "centre_eV": -5.07, "lower_mark_eV": -6.6, "upper_mark_eV": -2.9}}, "states_at_the_fermi_level_per_eV_per_atom": 0.3, "mean_states_per_eV_per_atom_in_ranges_from_the_fermi_level": {"−1.5 to 0 eV": 0.16, "−0.3 to 0 eV": 0.26, "0 to 0.3 eV": 0.32, "0 to 1.5 eV": 0.4}, "shares_at_the_fermi_level_percent": {"Ti 3d": 56, "Hf 5d": 23, "N 2p": 10, "C 2p": 8, "the rest": 3}, "states_at_the_fermi_level_per_eV_per_atom_of_its_element": {"Hf 5d": 0.27, "Ti 3d": 0.68, "C 2p": 0.099, "N 2p": 0.12}}, "ground_state": {"method": "r²SCAN", "program": "our DFT code", "energy_above_hull_meV_per_atom": 53, "magnetic_order": "none"}, "notes_on_the_results": {"notes": ["Within 1.5 eV of the Fermi level the density of states, per eV and atom and averaged over about 0.1 eV, is highest (0.58) at the upper end of that range. Within 1.5 eV of the Fermi level it is lowest (0.096) at the lower end of that range."]}, "run_times": {"this_property": ["Our DFT code, r²SCAN single point with density of states (4 atoms, 13×13×13 k-mesh, 24×24×24 k-mesh for the density of states): 17 s on 16 vCPUs (AMD EPYC)."]}}